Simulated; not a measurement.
{"formula": "Ni2CuZn5", "space_group": "I4/mmm", "property": "orbital make-up of the electronic states", "method": {"name": "r²SCAN, with Löwdin's projections of the states", "program": "our DFT code", "known_error": "In our tests on 61 crystals, our DFT code and VASP agreed within 0.05 eV on a centre and 1 point on a share nine times in ten, but another choice of orbitals often changes a share by 10 to 60% of itself, and typically moves a centre by 0.1 eV, or by 0.3 for an early metal's d and 0.7 for a metal's p."}, "notes": ["Our DFT code projects the states on free atoms' orbitals, made orthogonal by Löwdin's method, and our own script averages over energy, so counts and shares are approximate.", "A shell's centre is the mean energy of the middle 80% of its filled states, over all its element's atoms, and its marks are the means around their 10% and 90% points. Its count includes its share of the bonds, so a formally empty shell has one too.", "In our tests against measurement (in arXiv:1505.05245 and arXiv:2007.11150), r²SCAN put the d states of Zn and Cd 1.6 to 3.2 eV too high.", "Energies are from the Fermi level, and states are counted down to −12 eV, or −17 for Zn 3d. A shell may have gaps between its marks, so its centre is a mean and needn't be a level. Weight in a distant band can pull a mark far out, and the centre too.", "Densities of states are of both spins, and are converged to about 5%, except beside narrow peaks and in dips. Those at the Fermi level are averaged over about 0.1 eV, so beside a steep edge they take in its tail."], "caution": "Some of these results are doubtful; see the notes after them.", "structure": {"cell": {"a": 5.292, "c": 7.02}, "sites": [["Ni", "4c", 0, 0.5, 0], ["Cu", "2a", 0, 0, 0], ["Zn", "2b", 0, 0, 0.5], ["Zn", "8f", 0.25, 0.25, 0.25]], "relaxed_in": "r²SCAN", "starting_structure": "a calculated one from the Alexandria database"}, "values": {"filled_shells": {"Ni 3d": {"electrons_per_atom": 9.1, "centre_eV": -1.77, "lower_mark_eV": -3.1, "upper_mark_eV": -0.9}, "Cu 3d": {"electrons_per_atom": 9.8, "centre_eV": -3.36, "lower_mark_eV": -4.3, "upper_mark_eV": -2.1}, "Zn 3d": {"electrons_per_atom": 10.0, "centre_eV": -7.79, "lower_mark_eV": -8.5, "upper_mark_eV": -7.2}}, "states_at_the_fermi_level_per_eV_per_atom": 0.39, "mean_states_per_eV_per_atom_in_ranges_from_the_fermi_level": {"−1.5 to 0 eV": 0.69, "−0.3 to 0 eV": 0.41, "0 to 0.3 eV": 0.34, "0 to 1.5 eV": 0.27}, "shares_at_the_fermi_level_percent": {"Ni 3d": 39, "Cu 3d": 3, "Zn 3d": 2, "the rest": 56}, "states_at_the_fermi_level_per_eV_per_atom_of_its_element": {"Ni 3d": 0.61, "Cu 3d": 0.11, "Zn 3d": 0.009}}, "ground_state": {"method": "r²SCAN", "program": "our DFT code", "energy_above_hull_meV_per_atom": 35, "magnetic_order": "none"}, "notes_on_the_results": {"notes": ["Within 1.5 eV of the Fermi level the density of states, per eV and atom and averaged over about 0.1 eV, is highest (1.57) at −1.30 eV. It stays above half of that from −2.33 to −1.07 eV, which reaches beyond those 1.5 eV. Within 1.5 eV of the Fermi level it is lowest (0.18) at the upper end of that range.", "The rest of the states lies in shells that aren't named, such as most elements' outer s, or in no orbital, as between the atoms. At the Fermi level it is so large that the named shells are a poor description. Most metals' empty p shells aren't projected on, so their neighbours' counts and shares take in part of that weight."]}, "run_times": {"this_property": ["Our DFT code, r²SCAN single point with density of states (8 atoms, 10×10×10 k-mesh, 18×18×18 k-mesh for the density of states): 23 s on 16 vCPUs (AMD EPYC)."]}}